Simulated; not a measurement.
{"formula": "MgCd3Te4", "space_group": "I-42m", "property": "point defect", "of": {"defect": "Li on Cd's site", "site": ["Cd", "2b", 0, 0, 0.5]}, "method": {"name": "HSE06 supercell at one k-point, with the atoms held where r²SCAN+rVV10 left them after a search in PBEsol, and corrected for its size", "program": "VASP 6.6.1, with our DFT code for the band gap and the permittivities, and pydefect 0.10.1 for the correction", "known_error": "Only two deep acceptors' levels were checked, which were 0.06 and 0.13 eV deeper than measured."}, "notes": ["Charges from +1 to −1 were calculated, in a supercell of 48 atoms whose images lie 12.2 Å apart. There, at one mean-value k-point, away from Γ, VASP relaxed nine defect structures with PBEsol, and then, with r²SCAN+rVV10, the best at each charge that the defect held. A relaxation stops, often at its first step in the second functional, once it is predicted to gain under 4 meV more in the first or 8 meV in the second, and that gain is counted. One that runs out of steps may have up to 50 meV left. The size correction (after Kumagai and Oba) uses a static permittivity of 9.5. Of two sites it is on the one that is lowest at a charge of −1, by 0.01 eV in PBEsol. Its other charges were started only there, and on another site its levels may differ.", "This Li has no valence electron left to give once the defect's charge is −1, so at +1 the further holes are on the host's atoms, some of which may have formed a new bond. Only the nearest neighbours are listed, so longer bonds may be left out.", "The remaining notes are on the crystal's structure and ground state.", "The gap in r²SCAN+rVV10 is typically 20 to 30% too narrow, by our tests.", "With spin–orbit coupling a gap in r²SCAN+rVV10 is usually too narrow, so it needn't be nearer the real one than the gap without."], "caution": "Some of these results are doubtful; see the notes after them.", "structure": {"cell": {"a": 6.497, "c": 12.993}, "sites": [["Mg", "2a", 0, 0, 0], ["Cd", "2b", 0, 0, 0.5], ["Cd", "4d", 0, 0.5, 0.25], ["Te", "8i", 0.2472, 0.2472, 0.1237]], "relaxed_in": "r²SCAN+rVV10", "starting_structure": "a calculated one from the Alexandria database"}, "values": {"host_band_gap_eV": 2.01, "stable_charges": [1, -1], "further_charges_may_be_stable": true, "transition_levels": [{"charges": "+1/-1", "above_valence_band_eV": 0.15, "below_conduction_band_eV": 1.86}]}, "ground_state": {"method": "r²SCAN+rVV10", "program": "our DFT code", "energy_above_hull_meV_per_atom": 2, "magnetic_order": "none"}, "notes_on_the_results": {"notes": ["VASP then ran HSE06 on three of the defect's structures and on the perfect cell, with the atoms held. Those are the states that were stable in r²SCAN or might become so, and the hybrid hasn't tested any other charge. The valence-band top is the perfect cell's highest level, moved by r²SCAN's step from its k-point to the true top, and the gap of 2.0 eV is HSE06's by our DFT code. These values leave out spin–orbit coupling, which narrows the ground state's gap by 0.26 eV.", "As the Fermi level rises through the gap, the defect's charge goes from +1 to −1. (+1/−1) lies 0.15 eV above the valence-band top and 1.86 eV below the conduction-band bottom. It takes more than one electron at once, but there the charge 0 lies 0.05 eV higher by a hydrogen-like estimate, so near that a negative U isn't shown.", "Counting from the valence-band top, the study from r²SCAN+rVV10's energies, in the same gap, has (0/−1) shallow, about 0.1 eV from the valence-band top by a hydrogen-like model.", "At a charge of −1, it has 4 Te at 2.74 Å, where Cd had 4 Te at 2.82 Å. At a charge of +1, it has 4 Te at 2.62 to 2.80 Å, where Cd had 4 Te at 2.82 Å, and lies 0.6 Å off the site, and 2 Te atoms have moved 0.9 Å off their sites.", "In HSE06 some of the charge is in a band at a charge of 0, so that state is left out.", "These further numbers aren't settled. A state at a charge of 0 isn't counted, since some of the charge is in a band. If it is counted, then by HSE06's own states, at +1, 0 and −1, (+1/0) lies 0.10 eV above the valence-band top, and (0/−1) lies 0.19 eV above the valence-band top. The energy of so spread a hole depends on the cell. At its one k-point, the perfect crystal's highest filled level lies 0.09 eV below the valence-band top, and the hole gains up to 0.08 eV by exchange with itself.", "A charge of 0 came out stable in r²SCAN, and here its energy is only an estimate, so the level that skips it may be false."]}, "run_times": {"this_property": ["Our DFT code, r²SCAN single point, 2 runs (8 atoms): 9 s (32 k-points) and 12 s (147 k-points) on 4 vCPUs (AMD EPYC).", "Our DFT code, r²SCAN single point with band energies, 3 runs (8 atoms): from 8 s (32 k-points, bands at 10 k-points) to 14 s (32 k-points, bands at 39 k-points) on 4 vCPUs (AMD EPYC), summing to 33 s.", "Our DFT code, HSE06 single point with band energies (8 atoms, 32 k-points, bands at 1 k-point): 45 s on 16 vCPUs (AMD EPYC).", "Our DFT code, r²SCAN DFPT Γ-point phonons, permittivity and Born charges with their ground state (8 atoms, 75 k-points, 7×7×7 k-mesh for the density and further k-points of its own for the field's response): 57 s on 16 vCPUs (AMD EPYC).", "pydefect, finite-size charge corrections, 10 runs: 2 to 3 s each on 4 vCPUs, summing to 22 s.", "Its runs, timed or not, include those on the perfect crystal, and the semilocal search for the defect's structures."]}}